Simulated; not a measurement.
{"formula": "NbN", "space_group": "Fm-3m", "property": "the elastic constants, and the bulk, shear and Young's moduli", "method": {"name": "small strains, starting from the crystal as relaxed in RPBE", "program": "our DFT code", "run_in": "RPBE", "as_run": ["Our DFT code strained the relaxed crystal, in RPBE."], "in_general": "The cell is strained slightly along each independent direction, its atoms are relaxed, and the elastic constants are read from the stresses, in the ground state's own method and magnetic order. The moduli are Hill's means for a dense polycrystal at 0 K. They say how a perfect crystal gives at first, and nothing of when it yields or breaks. Our DFT code, VASP or ABINIT gives the forces and stresses, and our own scripts fit the constants to them. Outside our DFT code they also relax the atoms, and they correct VASP's stress for its cutoff."}, "notes": ["Our DFT code strained the relaxed crystal, in RPBE."], "caution": "Some of these results are doubtful; see the notes after them.", "values": {"bulk_modulus_in_GPa": 295, "shear_modulus_in_GPa": 122, "Young's_modulus_in_GPa": 322}, "structure": {"cell": {"a": 4.442}, "sites": [["Nb", "4a", 0, 0, 0], ["N", "4b", 0.5, 0.5, 0.5]], "relaxed_in": "RPBE", "starting_structure": "a measured one from the Crystallography Open Database"}, "notes_on_the_results": {"notes": ["Elastic constants in GPa (atoms relaxed under strains of about 2%): C₁₁ = 633, C₁₂ = 127, C₄₄ = 71.3.", "A polycrystal, by Hill's mean: bulk modulus 295 GPa, shear modulus 122 GPa, Young's modulus 322 GPa, Poisson's ratio 0.32. The crystal is so anisotropic that the mean is only a rough guide, since Reuss's and Voigt's bounds put the shear modulus between 100 and 144 GPa."]}, "run_times": {"this_calculation": ["Our DFT code, RPBE relaxation in a fixed cell for the elastic constants, 2 runs (2 atoms, 26×26×26 k-mesh, 1 step): 2 to 3 s each on 16 vCPUs (AMD EPYC)."]}}